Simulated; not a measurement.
{"formula": "Ti8CuSb2", "space_group": "C2/m", "property": "altermagnetism and spin splitting", "method": {"name": "r²SCAN", "program": "dft", "known_error": "Its classing of a given order agreed with a second analysis for all 137 antiferromagnets in our tests, so it is as sure as the calculated order and structure."}, "notes": ["In the calculated order, spins are parallel out to 2.79 Å, and opposed in all of the Ti3–Ti4 pairs at 2.93 Å and in all of the Ti3–Ti3 pairs at 2.93 Å. An element's sites are numbered as they come in the structure. The real crystal's pattern can be another.", "The values leave out spin–orbit coupling.", "The remaining notes are on the crystal's structure and ground state.", "r²SCAN can give a metal moments that are too large, or that the real one lacks, and can choose the wrong order."], "values": {"is_altermagnet": false, "largest_spin_moment_within_a_sphere_μB": 0.7}, "structure": {"cell": {"a": 15.376, "b": 4.574, "c": 5.389, "beta": 89.82}, "sites": [["Ti", "4i", 0.0846, 0, 0.565], ["Ti", "4i", 0.1644, 0, 0.1211], ["Ti", "4i", 0.27, 0, 0.6592], ["Ti", "4i", 0.4585, 0, 0.7307], ["Cu", "2a", 0, 0, 0], ["Sb", "4i", 0.3494, 0, 0.1867]], "relaxed_in": "r²SCAN", "starting_structure": "a calculated one from the Alexandria database"}, "ground_state": {"method": "r²SCAN", "program": "dft", "energy_above_hull_meV_per_atom": 66, "magnetic_order": "antiferromagnetic"}, "notes_on_the_results": {"notes": ["It isn't an altermagnet, since a translation takes one spin's atoms to the other's, which makes the two spins' bands the same at every k-point. None of the orders that were searched is one."]}}